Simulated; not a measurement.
{"formula": "In2S3", "space_group": "I4_1/amd", "property": "point defect", "of": {"defect": "S on In's site", "site": ["In", "16h", 0, 0.018, 0.6679]}, "method": {"name": "DD-RSH-CAM supercell at one k-point, with the atoms held where r²SCAN left them after a search in PBEsol, and corrected for its size", "program": "VASP 6.6.1, with our DFT code for the band gap and the permittivities, and pydefect 0.10.1 for the correction", "known_error": "This sort of defect wasn't checked systematically, but donors' levels deeper than 0.1 eV were 0.4 eV from measured ones on average, and anion vacancies' 0.2 eV."}, "notes": ["Charges from +3 to +1 were calculated, in a supercell of 80 atoms whose images lie 10.9 Å apart. There, at one mean-value k-point, away from Γ, VASP relaxed twelve defect structures with PBEsol, and then, with r²SCAN, the best at each charge that the defect held. A relaxation stops, often at its first step in the second functional, once it is predicted to gain under 4 meV more in the first or 8 meV in the second, and that gain is counted. One that runs out of steps may have up to 50 meV left. The size correction (after Kumagai and Oba) uses a static permittivity of 12.2 to 12.8 by axis. Of three sites it is on the one that is lowest at a charge of +3, by 0.63 and 0.92 eV in PBEsol. Its other charges were started only there, and on another site its levels may differ.", "Only the nearest neighbours are listed, so longer bonds may be left out.", "The remaining notes are on the crystal's structure and ground state.", "The gap in r²SCAN is typically 20 to 30% too narrow, by our tests."], "caution": "Some of these results are doubtful; see the notes after them.", "values": {"host_band_gap_eV": 2.25, "stable_charges": [1, 0], "further_charges_may_be_stable": true, "transition_levels": [{"charges": "+1/0", "above_valence_band_eV": 1.58, "below_conduction_band_eV": 0.67}]}, "structure": {"origin_choice": 2, "cell": {"a": 7.678, "c": 32.653}, "sites": [["In", "8c", 0, 0, 0], ["In", "8e", 0, 0.25, 0.2045], ["In", "16h", 0, 0.018, 0.6679], ["S", "16h", 0, 0.0066, 0.7493], ["S", "16h", 0, 0.0118, 0.0778], ["S", "16h", 0, 0.0217, 0.4129]], "relaxed_in": "r²SCAN", "starting_structure": "a measured one from the Crystallography Open Database"}, "ground_state": {"method": "r²SCAN", "program": "our DFT code", "energy_above_hull_meV_per_atom": 0, "magnetic_order": "none"}, "notes_on_the_results": {"notes": ["VASP then ran DD-RSH-CAM on two of the defect's structures and on the perfect cell, with the atoms held. Those are the states that were stable in r²SCAN or might become so, and the hybrid hasn't tested any other charge. The valence-band top is the perfect cell's highest level, moved by r²SCAN's step from its k-point to the true top, and the gap of 2.3 eV is DD-RSH-CAM's by our DFT code. DD-RSH-CAM's share of exact exchange falls from 100% at short range to 16% at long range, which is the inverse of the crystal's electronic permittivity, and is half way between at 0.4 Å.", "As the Fermi level rises through the gap, the defect's charge goes from +1 to 0. (+1/0) lies 1.58 eV above the valence-band top and 0.67 eV below the conduction-band bottom. No negative state was found to be stable in the gap (but no starting structure put a second electron into the first one's distortion).", "Counting from the valence-band top, the study from r²SCAN's energies, in HSE06's gap of 1.9 eV, has (+1/0) at 1.02 eV. That puts (+1/0) 0.85 eV below HSE06's conduction-band bottom. That study's energy at a charge of 0 isn't plain r²SCAN's, whose self-interaction tends to spread a carrier. The trapped electron's energy is taken from its orbital, as calculated in the same structure without that carrier. Not all of that study's levels are settled.", "At a charge of +1, it has 3 S at 2.07 to 2.15 Å, where In had 6 S at 2.56 to 2.71 Å (of which 3 S are now 3.06 to 3.16 Å away), and lies 0.7 Å off the site. At a charge of 0, with one unpaired electron and 73% of the atoms' spin on two S, it has 3 S at 2.05 to 2.82 Å, where In had 6 S at 2.56 to 2.71 Å (of which 3 S are now 2.93 to 3.13 Å away), and lies 0.6 Å off the site.", "At a charge of +1, DD-RSH-CAM leaves a force of 0.7 eV/Å, net of any in the perfect cell, on an atom, so that state might gain up to some tenths of an eV by relaxing. With self-interaction taken out, the study in r²SCAN traps an electron 0.85 eV from the conduction-band bottom, at a charge of 0. Methods can differ by half an eV or more on such a carrier, even on one structure.", "No run was made at a negative charge, since the search stops where PBEsol shows no level of the defect's own for more electrons, so such a state isn't ruled out."]}, "run_times": {"this_property": ["Our DFT code, r²SCAN DFPT permittivity and Born charges with their ground state (40 atoms, 25 k-points, further k-points of its own for the field's response): 1.7 min on 16 vCPUs (AMD EPYC).", "Our DFT code, RPA@r²SCAN dielectric matrix at one q-point with its ground state (40 atoms, 1 k-point, 4,015 empty bands, 100 eV screening cutoff): 2.7 min on 16 vCPUs (AMD EPYC).", "Our DFT code, DD-RSH-CAM single point (40 atoms, 9 k-points): 97 s on 32 vCPUs (Intel Xeon).", "Our DFT code, DD-RSH-CAM's screened stand-in single point with band energies (40 atoms, 9 k-points, bands at 1 k-point): 1.9 min on 32 vCPUs (AMD EPYC).", "Our DFT code, r²SCAN single point (40 atoms, 9 k-points): 25 s on 4 vCPUs (Intel Xeon Platinum 8259CL).", "Our DFT code, HSE06 single point with band energies (40 atoms, 9 k-points, bands at 1 k-point): 75 s on 32 vCPUs (AMD EPYC).", "Our DFT code, r²SCAN single point with band energies (40 atoms, 25 k-points, bands at 4 k-points): 55 s on 4 vCPUs (Intel Xeon Platinum 8259CL).", "Our DFT code, r²SCAN DFPT Γ-point phonons, permittivity and Born charges with their ground state (40 atoms, 25 k-points, further k-points of its own for the field's response): 10 s on one H100 GPU.", "pydefect, finite-size charge corrections, 19 runs: 1 to 7 s each on 4 vCPUs (AMD EPYC), summing to 61 s.", "Its runs, timed or not, include those on the perfect crystal, and the semilocal search for the defect's structures."]}}